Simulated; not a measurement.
{"formula": "CaYInCl6", "space_group": "P-31c", "property": "refractive index and optical absorption", "method": {"name": "r²SCAN+rVV10 by independent particles, moved to HSE06's gap, without excitons, local fields, phonons or spin–orbit coupling", "program": "dft", "known_error": "In our tests on 54 crystals with direct gaps over 1.2 eV, it missed the refractive index measured below the gap by 3% on average, while Abbe numbers were about a quarter too high, and absorption near the edge was often only half the measured."}, "notes": ["The onsets rest on HSE06's gap, which is too narrow in such halides, and leave out excitons, which lower a real edge and so take back part of that error. In our tests on five, that gap lay from 1.5 eV under the measured edge of absorption to 0.3 above it.", "The remaining notes are on the crystal's structure and ground state.", "The gap of a halide in r²SCAN+rVV10 is typically 25 to 35% too narrow, by our tests."], "values": {"refractive_index_at_long_wavelengths": 1.79, "electronic_permittivity": 3.19, "refractive_index_at_589_nm": 1.83, "birefringence_at_long_wavelengths": 0.009, "birefringence_at_589_nm": 0.007, "abbe_number": 24, "onset_of_direct_absorption_at_1_per_μm_eV": 4.66, "onset_above_band_gap_eV": 0.24, "onset_of_direct_absorption_at_10_per_μm_eV": 4.76, "direct_absorption_at_589_nm_per_μm": 0, "efficiency_of_an_ideal_solar_cell_0.5_μm_thick_by_direct_absorption_percent": 0.0}, "structure": {"cell": {"a": 7.043, "c": 12.914}, "sites": [["Ca", "2c", "1/3", "2/3", 0.25], ["Y", "2d", "2/3", "1/3", 0.25], ["In", "2b", 0, 0, 0], ["Cl", "12i", 0.0091, 0.3783, 0.6331]], "relaxed_in": "r²SCAN+rVV10", "starting_structure": "a calculated one from the Alexandria database"}, "ground_state": {"method": "r²SCAN+rVV10", "program": "dft", "energy_above_hull_meV_per_atom": 33, "magnetic_order": "none"}, "notes_on_the_results": {"notes": ["Every transition is moved up by 0.68 eV, which makes the least direct gap 4.63 eV, as in HSE06. The band gap in HSE06 is 4.42 eV, and without phonons nothing is absorbed between the two.", "The transition across r²SCAN+rVV10's least direct gap, at Γ, is allowed: its Kane energy 2|p|²/m is 1.10 eV, as a mean over polarisations (1.6 across c and 0.00 along c). That is summed over the 2 transitions within about 0.03 eV of the lowest.", "The polarisations' onsets lie close together: their spread, from where one reaches 1 per μm to where all do, is 0.06 eV.", "Up to 12 eV, the mean ε₂, smoothed by 0.1 eV, has 6 peaks, of which the lowest in energy and the most prominent are 3.6 at 5.0 eV, 2.6 at 5.9 eV, 4.0 at 7.0 eV and 3.4 at 10.0 eV."]}, "run_times": {"this_property": ["HSE06 single point with band energies (18 atoms, 12 k-points, bands at 4 k-points): 33 s on 16 vCPUs (Intel Xeon).", "r²SCAN+rVV10 single point with independent-particle optics (18 atoms, 48 k-points, 193 bands, k·p interpolation between the k-points): 2.2 min on 4 vCPUs (Intel Xeon).", "r²SCAN+rVV10 single point with independent-particle optics (18 atoms, 48 k-points, 1 k-point for the optics, 67 empty bands): 55 s on 4 vCPUs (Intel Xeon).", "Together these used 21 vCPU-minutes."]}}